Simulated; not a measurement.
{"material": "Zr₆FeAl₂ on SiGe(110)", "family": "metallic compounds on silicon and germanium", "design": {"semiconductor": "SiGe", "face": "(110)", "contact": "Zr6FeAl2"}, "name": "Zr₆FeAl₂ on SiGe(110)", "semiconductor": "SiGe", "semiconductor_face": "(110)", "contact": "Zr6FeAl2", "contact_structure": "relaxed from COD 8104156", "contact_space_group": "P-62m", "spin": "none, so any magnetic order is left out", "terminating_element": null, "segregated_element": null, "method": "Periodic cells of alternating semiconductor and contact, each with two interfaces and its own orientation of the contact, which takes the strain. The learned potential PET-MAD chose each cell's endings and arrangement. Our DFT code then relaxed all but the semiconductor's middle in r²SCAN (PAW, 480 eV). A barrier joins r²SCAN's Fermi level to the bulk's HSE06 band edges through the electrostatic potential in that middle, with spin–orbit coupling in the valence edge. It and the interface energy are means of the cell's two interfaces. The interface energy is against the bulk semiconductor and the strained contact, whose strain energy is the learned potential's, at the chemical potentials given, which are in the middle of any range that is left free, and against the pure element for any added atoms. That with no reservoir has each cell at the potentials that favour it least, of those that the two crystals allow. A relaxation has settled once its forces are under 0.12 eV/Å and the next step promises under 0.03 eV, or once they are under 0.35 eV/Å and two steps have gained under 0.03 eV.", "check_against_measurements": {"summary": "This method failed its comparison with measurements on such contacts. Against published barriers of 12 compound contacts on Si and Ge, half of them sputtered nitrides and most with one reading, it was 0.30 eV off (root mean square). The difference between two contacts was 0.36 eV off, which is worse than the 0.26 eV of predicting none, and had the right sign in only 7 of 18 pairs that differ by 0.2 eV or more. Three of the nitrides, including the worst miss, had an amorphous layer at the interface, which the calculation lacks, but it fails without them too. SiGe and interface energies are unchecked. So these values are this method's, and aren't known to be a real contact's.", "properties": {}}, "notes": ["every interface is clean and at 0 K; the search lets the outer 3 to 4 Å of each crystal mix, which for a reactive metal can take up most or all of the contact, as that may be only 11 Å thick", "the search is short and can miss the lowest arrangement, and the barriers have no image lowering or band bending", "the k-mesh is shifted to leave out the zone's centre, so states at a band's very edge aren't sampled; a negative barrier means that the Fermi level lies in the band, and its size is rough", "VASP supplied the band edges' small steps from the k-mesh to the true extrema, and the spin–orbit shift", "SiGe is an ordered crystal, which stands for the alloy with equal parts"], "caution": "Some of these results are doubtful; see the notes after them.", "electron_barrier_eV": 0.58, "hole_barrier_eV": 0.46, "hse06_band_gap_eV": 1.03, "interface_energy_J_per_m2": -0.51, "interface_energy_with_no_reservoir_J_per_m2": -0.37, "values_are": "means over the cells", "cells_without_a_result": 0, "barrier_standard_error_eV": 0.14, "barrier_standard_error_is": "from the 0.14 eV by which such a contact's cells usually scatter", "chemical_potentials_against_the_elements_eV": {"Si": 0.01, "Ge": 0.01, "Zr": -0.13, "Fe": -0.85, "Al": -0.42}, "cells": [{"contact_face": "(10-10)", "contact_strains_percent": [5.0, -2.3], "area_angstrom2": 108.7, "formula": "Al16Fe10Ge69Si70Zr58", "electron_barrier_eV": 0.58, "hole_barrier_eV": 0.46, "interface_energy_J_per_m2": -0.51, "depth_of_the_deepest_atom_whose_bonding_differs_from_the_bulks_angstrom": 3.8, "k_mesh": [4, 2, 1], "largest_force_eV_per_angstrom": 0.105, "relaxation_settled": true, "thickest_mixed_layer_angstrom": 5.3, "contact_atoms": 84, "contact_atoms_over_3.6_angstrom_from_the_semiconductors": 27, "structure_from_the_learned_potential": {"lattice_angstrom": [[3.921, 5.545, 0.0], [-11.762, 11.089, 0.0], [-3.521, 0.781, 41.833]], "species": ["Zr", "Si", "Al", "Zr", "Zr", "Zr", "Al", "Ge", "Al", "Zr", "Zr", "Zr", "Al", "Si", "Fe", "Si", "Fe", "Ge", "Zr", "Ge", "Zr", "Si", "Si", "Zr", "Zr", "Zr", "Zr", "Ge", "Si", "Ge", "Zr", "Zr", "Ge", "Si", "Zr", "Ge", "Si", "Ge", "Ge", "Si", "Si", "Si", "Si", "Si", "Ge", "Ge", "Ge", "Si", "Si", "Ge", "Ge", "Si", "Si", "Si", "Si", "Si", "Ge", "Ge", "Ge", "Ge", "Ge", "Si", "Si", "Si", "Si", "Si", "Ge", "Ge", "Ge", "Ge", "Ge", "Si", "Si", "Si", "Si", "Si", "Ge", "Ge", "Ge", "Ge", "Ge", "Si", "Si", "Si", "Si", "Si", "Ge", "Ge", "Ge", "Ge", "Ge", "Si", "Si", "Si", "Si", "Si", "Ge", "Ge", "Ge", "Ge", "Ge", "Si", "Si", "Si", "Si", "Si", "Ge", "Ge", "Ge", "Ge", "Ge", "Si", "Si", "Si", "Si", "Si", "Ge", "Ge", "Ge", "Ge", "Ge", "Si", "Ge", "Si", "Si", "Ge", "Si", "Ge", "Ge", "Ge", "Si", "Ge", "Ge", "Si", "Ge", "Si", "Ge", "Si", "Si", "Si", "Ge", "Ge", "Ge", "Si", "Ge", "Si", "Ge", "Si", "Si", "Ge", "Zr", "Ge", "Si", "Zr", "Ge", "Zr", "Zr", "Zr", "Ge", "Zr", "Si", "Si", "Zr", "Zr", "Fe", "Si", "Fe", "Zr", "Si", "Zr", "Fe", "Ge", "Fe", "Si", "Ge", "Zr", "Zr", "Zr", "Zr", "Al", "Al", "Zr", "Al", "Zr", "Al", "Zr", "Zr", "Zr", "Zr", "Zr", "Zr", "Al", "Al", "Al", "Al", "Zr", "Zr", "Zr", "Zr", "Zr", "Zr", "Zr", "Zr", "Zr", "Zr", "Zr", "Zr", "Fe", "Fe", "Fe", "Fe", "Zr", "Zr", "Zr", "Zr", "Al", "Al", "Al", "Al", "Zr", "Zr", "Zr", "Zr"], "cartesian_positions_angstrom": [[-7.524, 15.495, -15.411], [-0.357, 1.507, -15.469], [-6.117, 8.335, -15.301], [-9.306, 12.464, -15.382], [-4.572, 5.686, -15.26], [-3.284, 8.737, -15.039], [0.845, 3.791, -15.342], [-8.319, 9.781, -15.048], [-3.735, 11.532, -14.793], [-6.418, 12.887, -14.421], [-1.04, 6.077, -14.429], [-2.252, 2.908, -14.21], [1.967, 5.702, -13.964], [-1.015, 8.711, -13.649], [-9.189, 14.429, -13.529], [-5.247, 7.63, -13.264], [-9.141, 10.399, -13.018], [-3.27, 5.116, -13.0], [-5.485, 10.314, -12.81], [0.229, 3.995, -12.879], [-7.927, 8.04, -12.519], [-7.138, 14.895, -12.628], [-8.607, 12.504, -12.604], [0.357, 1.182, -12.47], [-2.188, 10.899, -12.17], [-2.956, 7.619, -11.934], [0.456, 6.76, -11.824], [-6.361, 12.621, -11.338], [-7.638, 10.44, -11.18], [-0.585, 9.047, -11.039], [2.32, 3.839, -10.998], [-1.69, 4.222, -11.029], [-5.672, 7.692, -10.406], [-4.085, 9.722, -10.491], [-9.859, 9.571, -10.098], [-9.592, 12.379, -9.942], [-4.095, 5.581, -9.887], [2.128, 7.2, -9.744], [-1.718, 6.846, -9.653], [-11.754, 11.295, -9.626], [0.29, 5.479, -9.497], [-9.747, 13.764, -7.906], [-5.85, 13.685, -7.911], [-5.92, 8.293, -7.975], [-7.851, 9.712, -8.038], [-3.952, 9.646, -7.991], [-4.002, 4.275, -7.799], [-1.984, 2.938, -7.761], [-1.968, 8.306, -7.763], [-7.799, 15.182, -7.788], [0.108, 4.108, -7.6], [-7.839, 11.002, -5.972], [-3.964, 5.605, -5.831], [-3.917, 11.048, -5.979], [-11.745, 11.1, -5.887], [0.037, 5.609, -5.781], [-5.892, 12.419, -5.888], [-1.96, 6.922, -5.833], [-5.929, 6.967, -5.938], [-9.755, 12.433, -5.89], [1.99, 6.971, -5.876], [-5.881, 13.861, -3.921], [-1.96, 8.317, -3.921], [-5.881, 8.317, -3.921], [-9.802, 13.861, -3.921], [-1.96, 2.772, -3.921], [-7.841, 9.703, -3.921], [-3.921, 4.158, -3.921], [-3.921, 9.703, -3.921], [-7.841, 15.248, -3.921], [0.0, 4.158, -3.921], [-7.841, 11.089, -1.96], [-3.921, 5.545, -1.96], [-3.921, 11.089, -1.96], [0.0, 0.0, -1.96], [0.0, 5.545, -1.96], [-5.881, 12.475, -1.96], [-1.96, 6.931, -1.96], [-5.881, 6.931, -1.96], [-9.802, 12.475, -1.96], [1.96, 6.931, -1.96], [-5.881, 13.861, 0.0], [-1.96, 8.317, 0.0], [-5.881, 8.317, 0.0], [-9.802, 13.861, 0.0], [-1.96, 2.772, 0.0], [-7.841, 9.703, 0.0], [-3.921, 4.158, 0.0], [-3.921, 9.703, 0.0], [-7.841, 15.248, 0.0], [0.0, 4.158, 0.0], [-7.841, 11.089, 1.96], [-3.921, 5.545, 1.96], [-3.921, 11.089, 1.96], [-11.762, 11.089, 1.96], [0.0, 5.545, 1.96], [-5.881, 12.475, 1.96], [-1.96, 6.931, 1.96], [-5.881, 6.931, 1.96], [-9.802, 12.475, 1.96], [1.96, 6.931, 1.96], [-5.881, 13.861, 3.921], [-1.96, 8.317, 3.921], [-5.881, 8.317, 3.921], [1.96, 2.772, 3.921], [-1.96, 2.772, 3.921], [-7.841, 9.703, 3.921], [-3.921, 4.158, 3.921], [-3.921, 9.703, 3.921], [-7.841, 15.248, 3.921], [0.0, 4.158, 3.921], [-7.848, 11.098, 5.868], [-3.9, 5.541, 5.89], [-3.932, 11.094, 5.896], [-11.784, 11.08, 5.903], [0.001, 5.499, 5.948], [-5.891, 12.487, 5.891], [-1.94, 6.916, 5.83], [-5.872, 6.917, 5.874], [-9.816, 12.458, 5.853], [1.942, 6.93, 5.918], [-1.928, 8.379, 7.706], [-7.841, 9.7, 7.812], [1.944, 2.729, 7.816], [-5.897, 8.318, 7.817], [-3.88, 4.176, 7.872], [-5.889, 13.871, 7.867], [-7.878, 15.228, 7.877], [-3.936, 9.711, 7.871], [-0.004, 4.11, 7.966], [-1.968, 2.717, 7.938], [-1.884, 6.872, 9.495], [-9.773, 12.335, 9.697], [-3.938, 5.677, 9.774], [-5.933, 6.964, 9.783], [-7.777, 11.008, 9.813], [-5.891, 12.501, 9.841], [3.852, 5.556, 9.864], [-3.941, 11.079, 9.877], [-0.097, 5.349, 10.076], [1.864, 6.988, 10.026], [-1.668, 8.355, 11.356], [1.796, 2.954, 11.384], [-1.553, 3.9, 11.592], [-3.821, 9.555, 11.786], [-7.957, 15.297, 11.828], [-7.516, 9.818, 11.894], [-5.814, 8.085, 11.895], [-3.678, 4.904, 11.961], [-6.088, 13.73, 12.047], [-0.531, 1.495, 12.522], [-1.769, 6.422, 13.047], [-6.681, 11.694, 13.252], [0.618, 4.61, 13.158], [0.811, 7.282, 13.307], [-4.038, 12.721, 13.782], [-1.412, 9.326, 13.828], [-9.214, 10.432, 14.006], [-9.78, 13.131, 13.889], [-4.35, 7.126, 14.04], [-3.932, 9.908, 14.2], [-8.069, 16.05, 14.156], [-2.234, 3.938, 14.602], [-7.223, 13.487, 15.276], [1.983, 6.205, 15.17], [-0.136, 2.072, 15.304], [-2.497, 11.031, 15.555], [-6.093, 10.523, 15.552], [2.025, 4.001, 15.535], [-0.658, 6.769, 15.528], [-8.596, 8.706, 15.743], [-6.391, 7.858, 15.926], [-0.173, 4.298, 16.022], [-0.401, 9.383, 16.456], [-8.646, 10.871, 16.688], [-3.15, 9.027, 16.881], [-7.593, 16.195, 16.908], [-4.674, 6.385, 17.26], [-9.856, 13.232, 17.282], [-2.049, 5.181, 17.558], [-6.943, 12.093, 18.0], [-1.576, 2.362, 17.576], [-9.443, 8.766, 18.024], [-4.018, 11.896, 17.78], [-0.645, 7.477, 18.146], [0.994, 5.066, 18.05], [-6.322, 9.235, 18.388], [-9.367, 11.211, 19.573], [-7.898, 14.219, 19.655], [-4.605, 4.354, 19.48], [-2.963, 7.199, 19.737], [0.94, 2.732, 19.908], [3.286, 5.955, 19.706], [-5.972, 6.841, 20.062], [-3.765, 9.984, 20.011], [-1.465, 4.462, 20.471], [0.55, 7.191, 20.599], [-8.377, 8.471, 20.729], [-6.351, 11.373, 20.752], [-8.962, 12.888, 22.259], [-10.878, 10.183, 22.242], [-4.079, 6.011, 22.317], [-2.066, 8.765, 22.27], [-0.558, 1.926, 22.256], [1.476, 4.647, 22.073], [-3.511, 11.503, 22.685], [-5.479, 8.812, 22.241], [-3.298, 3.651, 22.078], [-1.446, 6.33, 22.191], [-6.356, 13.256, 22.43], [-8.209, 10.482, 22.307], [-1.476, 4.426, 23.794], [0.519, 7.211, 23.751], [-8.418, 8.632, 24.001], [-6.431, 11.325, 24.113], [1.041, 2.987, 24.496], [2.957, 5.655, 24.383], [-5.75, 7.352, 24.805], [-4.03, 9.52, 25.053], [-4.946, 4.531, 24.822], [-2.419, 7.109, 25.008], [-7.827, 14.092, 24.81], [-9.631, 11.464, 25.044]]}, "structure_relaxed_in_r2scan": {"lattice_angstrom": [[3.921, 5.545, 0.0], [-11.762, 11.089, 0.0], [-3.537, 0.751, 41.768]], "species": ["Zr", "Si", "Al", "Zr", "Zr", "Zr", "Al", "Ge", "Al", "Zr", "Zr", "Zr", "Al", "Si", "Fe", "Si", "Fe", "Ge", "Zr", "Ge", "Zr", "Si", "Si", "Zr", "Zr", "Zr", "Zr", "Ge", "Si", "Ge", "Zr", "Zr", "Ge", "Si", "Zr", "Ge", "Si", "Ge", "Ge", "Si", "Si", "Si", "Si", "Si", "Ge", "Ge", "Ge", "Si", "Si", "Ge", "Ge", "Si", "Si", "Si", "Si", "Si", "Ge", "Ge", "Ge", "Ge", "Ge", "Si", "Si", "Si", "Si", "Si", "Ge", "Ge", "Ge", "Ge", "Ge", "Si", "Si", "Si", "Si", "Si", "Ge", "Ge", "Ge", "Ge", "Ge", "Si", "Si", "Si", "Si", "Si", "Ge", "Ge", "Ge", "Ge", "Ge", "Si", "Si", "Si", "Si", "Si", "Ge", "Ge", "Ge", "Ge", "Ge", "Si", "Si", "Si", "Si", "Si", "Ge", "Ge", "Ge", "Ge", "Ge", "Si", "Si", "Si", "Si", "Si", "Ge", "Ge", "Ge", "Ge", "Ge", "Si", "Ge", "Si", "Si", "Ge", "Si", "Ge", "Ge", "Ge", "Si", "Ge", "Ge", "Si", "Ge", "Si", "Ge", "Si", "Si", "Si", "Ge", "Ge", "Ge", "Si", "Ge", "Si", "Ge", "Si", "Si", "Ge", "Zr", "Ge", "Si", "Zr", "Ge", "Zr", "Zr", "Zr", "Ge", "Zr", "Si", "Si", "Zr", "Zr", "Fe", "Si", "Fe", "Zr", "Si", "Zr", "Fe", "Ge", "Fe", "Si", "Ge", "Zr", "Zr", "Zr", "Zr", "Al", "Al", "Zr", "Al", "Zr", "Al", "Zr", "Zr", "Zr", "Zr", "Zr", "Zr", "Al", "Al", "Al", "Al", "Zr", "Zr", "Zr", "Zr", "Zr", "Zr", "Zr", "Zr", "Zr", "Zr", "Zr", "Zr", "Fe", "Fe", "Fe", "Fe", "Zr", "Zr", "Zr", "Zr", "Al", "Al", "Al", "Al", "Zr", "Zr", "Zr", "Zr"], "cartesian_positions_angstrom": [[-7.446, 15.509, -15.298], [-0.42, 1.476, -15.419], [-6.046, 8.319, -15.363], [-9.36, 12.493, -15.3], [-4.503, 5.702, -15.239], [-3.269, 8.743, -15.027], [0.749, 3.793, -15.243], [-8.113, 9.946, -15.0], [-3.678, 11.544, -14.77], [-6.486, 12.76, -14.352], [-1.065, 6.109, -14.368], [-2.215, 2.939, -14.139], [1.913, 5.712, -13.905], [-0.985, 8.762, -13.65], [-9.199, 14.494, -13.476], [-5.282, 7.606, -13.304], [-9.132, 10.478, -13.036], [-3.262, 5.112, -12.948], [-5.442, 10.241, -12.863], [0.163, 3.975, -12.8], [-7.964, 8.113, -12.596], [-7.089, 14.855, -12.587], [-8.662, 12.594, -12.487], [0.29, 1.146, -12.439], [-2.196, 10.939, -12.146], [-2.971, 7.649, -11.972], [0.4, 6.775, -11.777], [-6.295, 12.6, -11.33], [-7.596, 10.481, -11.206], [-0.654, 9.046, -11.014], [2.258, 3.937, -10.997], [-1.745, 4.178, -10.948], [-5.785, 7.757, -10.41], [-4.1, 9.728, -10.478], [-9.826, 9.596, -10.108], [-9.623, 12.407, -9.906], [-4.139, 5.613, -9.925], [2.13, 7.141, -9.736], [-1.75, 6.794, -9.656], [-11.749, 11.271, -9.529], [0.264, 5.505, -9.469], [-9.735, 13.784, -7.857], [-5.831, 13.698, -7.88], [-5.92, 8.281, -7.954], [-7.848, 9.71, -8.001], [-3.963, 9.646, -7.998], [-3.995, 4.299, -7.842], [-1.98, 2.928, -7.754], [-1.977, 8.3, -7.797], [-7.77, 15.167, -7.718], [0.108, 4.102, -7.607], [-7.835, 10.997, -5.961], [-3.959, 5.59, -5.836], [-3.91, 11.047, -5.97], [-11.75, 11.119, -5.862], [0.014, 5.605, -5.785], [-5.888, 12.412, -5.877], [-1.969, 6.935, -5.849], [-5.921, 6.956, -5.926], [-9.746, 12.428, -5.869], [1.97, 6.969, -5.869], [-5.881, 13.861, -3.921], [-1.96, 8.317, -3.921], [-5.881, 8.317, -3.921], [-9.802, 13.861, -3.921], [-1.96, 2.772, -3.921], [-7.841, 9.703, -3.921], [-3.921, 4.158, -3.921], [-3.921, 9.703, -3.921], [-7.841, 15.248, -3.921], [0.0, 4.158, -3.921], [-7.841, 11.089, -1.96], [-3.921, 5.545, -1.96], [-3.921, 11.089, -1.96], [0.0, 0.0, -1.96], [0.0, 5.545, -1.96], [-5.881, 12.475, -1.96], [-1.96, 6.931, -1.96], [-5.881, 6.931, -1.96], [-9.802, 12.475, -1.96], [1.96, 6.931, -1.96], [-5.881, 13.861, 0.0], [-1.96, 8.317, 0.0], [-5.881, 8.317, 0.0], [-9.802, 13.861, 0.0], [-1.96, 2.772, 0.0], [-7.841, 9.703, 0.0], [-3.921, 4.158, 0.0], [-3.921, 9.703, 0.0], [-7.841, 15.248, 0.0], [0.0, 4.158, 0.0], [-7.841, 11.089, 1.96], [-3.921, 5.545, 1.96], [-3.921, 11.089, 1.96], [-11.762, 11.089, 1.96], [0.0, 5.545, 1.96], [-5.881, 12.475, 1.96], [-1.96, 6.931, 1.96], [-5.881, 6.931, 1.96], [-9.802, 12.475, 1.96], [1.96, 6.931, 1.96], [-5.881, 13.861, 3.921], [-1.96, 8.317, 3.921], [-5.881, 8.317, 3.921], [1.96, 2.772, 3.921], [-1.96, 2.772, 3.921], [-7.841, 9.703, 3.921], [-3.921, 4.158, 3.921], [-3.921, 9.703, 3.921], [-7.841, 15.248, 3.921], [0.0, 4.158, 3.921], [-7.854, 11.096, 5.868], [-3.907, 5.552, 5.895], [-3.935, 11.104, 5.883], [-11.807, 11.07, 5.893], [-0.024, 5.509, 5.926], [-5.894, 12.492, 5.898], [-1.955, 6.946, 5.854], [-5.878, 6.929, 5.869], [-9.83, 12.439, 5.835], [1.923, 6.926, 5.914], [-1.949, 8.399, 7.747], [-7.859, 9.715, 7.819], [1.902, 2.679, 7.8], [-5.906, 8.337, 7.801], [-3.892, 4.197, 7.883], [-5.903, 13.882, 7.872], [-7.916, 15.192, 7.847], [-3.954, 9.742, 7.862], [-0.043, 4.085, 7.906], [-2.01, 2.703, 7.936], [-1.853, 6.908, 9.56], [-9.879, 12.288, 9.705], [-3.901, 5.668, 9.822], [-5.902, 6.961, 9.739], [-7.822, 11.033, 9.822], [-5.951, 12.559, 9.898], [3.738, 5.497, 9.812], [-3.962, 11.146, 9.843], [-0.065, 5.286, 10.022], [1.817, 6.974, 10.022], [-1.566, 8.456, 11.423], [1.509, 3.154, 11.077], [-1.475, 4.004, 11.668], [-3.755, 9.614, 11.723], [-8.233, 15.303, 11.818], [-7.435, 9.833, 11.851], [-5.726, 8.122, 11.804], [-3.647, 4.983, 12.079], [-6.334, 13.803, 12.126], [-0.486, 1.505, 12.471], [-1.646, 6.459, 13.022], [-6.598, 11.608, 13.216], [0.787, 4.583, 13.234], [0.895, 7.289, 13.34], [-4.008, 12.851, 13.546], [-1.39, 9.503, 13.963], [-9.095, 10.421, 14.001], [-9.816, 13.085, 13.933], [-4.196, 7.211, 13.92], [-3.968, 9.996, 14.095], [-7.979, 16.14, 14.183], [-2.174, 3.948, 14.6], [-7.168, 13.561, 15.092], [2.055, 6.225, 15.248], [-0.101, 2.083, 15.332], [-2.971, 11.421, 15.531], [-5.864, 10.884, 15.656], [2.11, 4.026, 15.569], [-0.624, 6.768, 15.528], [-8.509, 8.37, 15.747], [-6.13, 8.139, 15.791], [-0.107, 4.315, 15.972], [-0.199, 9.221, 16.583], [-8.565, 10.669, 16.683], [-3.077, 9.137, 16.737], [-7.617, 16.198, 16.995], [-4.704, 6.238, 16.97], [-9.739, 13.179, 17.217], [-2.026, 5.148, 17.552], [-6.986, 12.121, 17.988], [-1.622, 2.325, 17.589], [-9.451, 8.73, 18.03], [-3.96, 11.966, 17.847], [-0.599, 7.38, 18.184], [1.009, 4.979, 18.064], [-6.36, 9.28, 18.337], [-9.323, 11.16, 19.531], [-7.888, 14.172, 19.685], [-4.543, 4.366, 19.382], [-2.979, 7.118, 19.614], [0.939, 2.651, 19.853], [3.279, 5.926, 19.738], [-5.909, 6.845, 19.978], [-3.692, 9.946, 19.937], [-1.436, 4.432, 20.474], [0.574, 7.18, 20.637], [-8.31, 8.454, 20.709], [-6.281, 11.38, 20.704], [-8.948, 12.853, 22.259], [-10.802, 10.161, 22.237], [-4.074, 5.957, 22.226], [-1.992, 8.686, 22.201], [-0.556, 1.93, 22.24], [1.48, 4.583, 22.081], [-3.464, 11.462, 22.6], [-5.449, 8.793, 22.222], [-3.23, 3.618, 22.114], [-1.46, 6.263, 22.253], [-6.398, 13.246, 22.385], [-8.108, 10.492, 22.243], [-1.467, 4.388, 23.848], [0.513, 7.158, 23.76], [-8.352, 8.619, 23.905], [-6.385, 11.337, 24.075], [1.054, 2.968, 24.514], [2.99, 5.654, 24.373], [-5.744, 7.312, 24.764], [-4.052, 9.477, 25.083], [-4.943, 4.439, 24.763], [-2.467, 7.051, 24.941], [-7.824, 14.1, 24.808], [-9.523, 11.462, 25.018]]}}], "notes_on_the_results": {"notes": ["in its cell the two crystals have mixed, so the interface isn't abrupt: the barrier there is that of the mixed layer found, and not of the contact's own crystal and face, and the interface energy includes the heat of that reaction, as far as this thin cell and short search let it go", "the search could add or remove atoms at the chemical potentials given, as if from a reservoir, and the interface energy includes what that gained; had the two crystals been their only source, with pure elements left over, the same cells would give −0.37 J/m², or less if those elements reacted in turn"]}, "run_times": ["structure search with the learned potential PET-MAD, 2 runs (222 to 223 atoms): 1,047 to 1,192 s each on 16 vCPUs (AMD EPYC).", "r²SCAN relaxation in our DFT code (223 atoms): 335 s on 60 vCPUs (AMD EPYC).", "r²SCAN single point in our DFT code (223 atoms): 752 s on 60 vCPUs (Intel Xeon)."]}